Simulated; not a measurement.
{"formula": "CoGaCr2O6", "space_group": "R3", "property": "magnetic ground state among collinear orders", "method": {"name": "r²SCAN+U (U = 2.3 eV on Co and 1 eV on Cr)", "program": "dft", "known_error": "On oxides and halides with a U in our tests, it told rightly whether a magnet has a net moment or is an antiferromagnet in 158 of 184, missed measured ordered moments by 0.3 μB on average, and gave an order to 10 of 11 that really have none. Its competing phases and elements may have used any of our builds. Put on one zero, their energies agreed within 0.13 meV per atom in nine of ten, but about one magnetic run in fifty ended in another state."}, "notes": ["The moments are spins alone, and a site's is that within a sphere whose radius is about 0.4 of its atom's shortest bond.", "A label such as Cr1 counts that element's sites, in the structure's order.", "In our tests on oxides, the gap in r²SCAN with a U missed measured ones by 0.5 eV on average, and was about as often too wide as too narrow."], "caution": "Some of these results are doubtful; see the notes after them.", "values": {"magnetic_order": "ferromagnetic", "kind_of_order_is_decided_in_this_method": true, "net_moment_μB_per_formula_unit": 6.0, "magnetisation_T": 0.74, "site_moments_μB": {"Co": 0.15, "Cr1": 2.42, "Cr2": 2.46}, "list_of_orders": [{"order": "parallel spins", "energy_meV_per_magnetic_atom": 0}, {"order": "spins opposed in 1/6 of the Cr1–Cr2 pairs at 3.58 Å and 1/6 at 3.67 Å", "energy_meV_per_magnetic_atom": 7.4}, {"order": "spins opposed in none of the Cr1–Cr2 pairs at 3.58 Å and all at 3.67 Å", "energy_meV_per_magnetic_atom": 12.3}, {"order": "spins opposed in 1/3 of the Cr1–Cr2 pairs at 3.58 Å and 1/3 at 3.67 Å", "energy_meV_per_magnetic_atom": 12.7}, {"order": "spins opposed in all of the Cr1–Cr2 pairs at 3.58 Å and none at 3.67 Å", "energy_meV_per_magnetic_atom": 19.8}]}, "structure": {"cell": {"a": 4.944, "c": 13.394}, "sites": [["Co", "3a", 0, 0, 0], ["Ga", "3a", 0, 0, 0.4888], ["Cr", "3a", 0, 0, 0.1971], ["Cr", "3a", 0, 0, 0.6915], ["O", "9b", 0.0027, 0.3011, 0.0947], ["O", "9b", 0.0098, 0.6978, 0.5961]], "relaxed_in": "r²SCAN+U (U = 2.3 eV on Co and 1 eV on Cr)", "starting_structure": "a calculated one from the Alexandria database"}, "ground_state": {"method": "r²SCAN+U", "program": "dft", "energy_above_hull_meV_per_atom": 58}, "notes_on_the_results": {"notes": ["By their coarse meshes of k-points, the list's energies can be several meV off.", "This is the lowest state found from 15 collinear starts. The list's distances and energies, per Cr, are from rougher runs with fewer k-points, on the structure relaxed from parallel spins. With the two compared states relaxed and with the full k-points, the best other state of short period (spins opposed in 1/3 of the pairs at 3.58 Å and 1/3 at 3.67 Å) lies 12.1 meV per Cr higher. An order that turns over less often, as with two layers up and two down, or unevenly, as with one spin in four, lies closer to parallel spins, at +4.3 meV per Cr with the full k-points, but isn't counted as the best other state. The list leaves out further states, from +15.5 up.", "A run that starts from free atoms' orbitals, with high parallel spins, ends instead in a metal. That lies 67 meV per atom above the lowest state that a search of the orbitals finds, with both on a starting guess that a learned potential had relaxed and DFT hadn't."]}}